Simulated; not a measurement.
{"formula": "Cu2Cr3TaS8", "space_group": "Pm", "property": "relaxed structure and formation energy", "method": {"name": "r²SCAN", "program": "dft", "known_error": "On magnetic metals in our tests, it missed measured formation enthalpies by 0.08 eV per atom and volumes by 2% on average. Its competing phases and elements may have used any of our builds. Put on one zero, their energies agreed within 0.13 meV per atom in nine of ten, but about one magnetic run in fifty ended in another state."}, "notes": ["A learned potential took the relaxation's first steps, and DFT finished it. No distortion of lower symmetry was looked for, except any that an order of spins or orbitals brings, so the crystal may be unstable against one.", "The values with spin–orbit coupling rest on a further run, with no atom moved and the spins started along c. All the others leave it out.", "The hull is built from a list of measured and predicted phases of these elements, in the same method. Most of those were relaxed by a learned potential and then loosely by DFT, which in a few left the potential's cell as it was.", "In our tests the cohesive energies of 22 transition metals missed by 0.4 eV per atom on average, and a compound carries its elements' errors in proportion.", "The states at the Fermi level are averaged over about 0.1 eV.", "A label such as Cu1 counts that element's sites, in the structure's order.", "The formation energy is relative to fcc Cu, antiferromagnetic bcc Cr, bcc Ta and orthorhombic S₈.", "Without a U, r²SCAN can turn an insulating sulfide or selenide with moments into a metal, as r²SCAN did GaV₄S₈ in our tests, though most such metals had no gap in HSE06 either.", "r²SCAN can give a metal moments that are too large, or that the real one lacks, and can choose the wrong order."], "caution": "Some of these results are doubtful; see the notes after them.", "structure": {"cell": {"a": 5.947, "b": 3.453, "c": 12.438, "beta": 100.42}, "sites": [["Cu", "1a", 0, 0, 0], ["Cu", "1b", 0.37, 0.5, 0.5828], ["Cr", "1a", 0.428, 0, 0.2952], ["Cr", "1a", 0.9519, 0, 0.7825], ["Cr", "1b", 0.4175, 0.5, 0.8015], ["Ta", "1b", 0.8943, 0.5, 0.2916], ["S", "1a", 0.0513, 0, 0.1802], ["S", "1a", 0.309, 0, 0.9102], ["S", "1a", 0.5602, 0, 0.6859], ["S", "1a", 0.7943, 0, 0.4144], ["S", "1b", 0.0601, 0.5, 0.674], ["S", "1b", 0.2993, 0.5, 0.4024], ["S", "1b", 0.5368, 0.5, 0.1762], ["S", "1b", 0.8084, 0.5, 0.8989]], "relaxed_in": "r²SCAN", "before_relaxation": {"source": "a calculated one from the Alexandria database", "space_group": "Pm", "cell": {"a": 5.971, "b": 3.452, "c": 12.447, "beta": 99.76}, "sites": [["Cu", "1a", 0, 0, 0], ["Cu", "1b", 0.3706, 0.5, 0.5804], ["Cr", "1a", 0.4411, 0, 0.2935], ["Cr", "1a", 0.9465, 0, 0.781], ["Cr", "1b", 0.4236, 0.5, 0.7995], ["Ta", "1b", 0.8905, 0.5, 0.2922], ["S", "1a", 0.0596, 0, 0.1819], ["S", "1a", 0.3043, 0, 0.9043], ["S", "1a", 0.5641, 0, 0.6843], ["S", "1a", 0.7937, 0, 0.4162], ["S", "1b", 0.0659, 0.5, 0.6767], ["S", "1b", 0.3016, 0.5, 0.3989], ["S", "1b", 0.5383, 0.5, 0.1732], ["S", "1b", 0.8062, 0.5, 0.8978]]}}, "values": {"formation_energy_eV_per_atom": -0.89, "energy_above_hull_meV_per_atom": 82, "cohesive_energy_eV_per_atom": 4.45, "band_gap_eV": 0.0, "states_at_fermi_level_per_eV_per_atom": 0.17, "unenhanced_sommerfeld_coefficient_mJ_per_K2_per_mol_of_atoms": 0.41, "density_g_per_cm3": 4.76, "volume_Å3_per_atom": 17.95, "magnetic_order": "antiferromagnetic", "kind_of_order_is_decided_in_this_method": false, "net_moment_μB_per_formula_unit": 0.0, "formation_energy_with_spin_orbit_eV_per_atom": -0.889, "band_gap_with_spin_orbit_eV": 0.0, "states_at_fermi_level_with_spin_orbit_per_eV_per_atom": 0.18, "dimensions_of_bonding": 3, "is_polar": true, "nearest_neighbours_Å": {"Cu–S": 2.21, "Ta–S": 2.34, "Cr–S": 2.35}, "neighbours": {"Cu1 and Cu2": "4 S at 2.21 to 2.33 Å and 1 Cr at 2.67 to 2.68 Å [CuS₄, with angles of 95 to 123°]", "Cr1": "6 S at 2.39 to 2.44 Å [CrS₆ octahedron]", "Cr2 and Cr3": "6 S at 2.35 to 2.50 Å and 1 Cu at 2.67 to 2.68 Å [CrS₆ octahedron, angles 84 to 94°]", "Ta": "6 S at 2.34 to 2.55 Å [TaS₆ octahedron, angles 84 to 95°]", "S1": "1 Cu at 2.21 Å, 1 Cr at 2.43 Å and 2 Ta at 2.50 Å", "S2 and S5": "1 Cu at 2.32 to 2.33 Å and 3 Cr at 2.35 to 2.41 Å", "S3 and S8": "2 Cu at 2.31 to 2.32 Å and 3 Cr at 2.42 to 2.50 Å", "S4": "1 Cr at 2.40 Å and 2 Ta at 2.45 Å", "S6": "1 Cu at 2.21 Å, 2 Cr at 2.39 Å and 1 Ta at 2.55 Å", "S7": "1 Ta at 2.34 Å and 2 Cr at 2.44 Å"}, "shortest_distances_of_other_pairs_Å": {"Cr–Cr": 3.24, "Cr–Ta": 3.27, "Cu–Cu": 3.45, "Ta–Ta": 3.45}, "lowest_mixture_of_other_formulas": [{"formula": "CuCr2S4", "space_group": "Fd-3m", "share_of_atoms": 0.7, "formation_energy_eV_per_atom": -0.89, "structure_is_from": "the Materials Project"}, {"formula": "CrTa4S8", "space_group": "P6_3/mmc", "share_of_atoms": 0.186, "formation_energy_eV_per_atom": -1.265, "structure_is_by_analogy": true}, {"formula": "Cu3TaS4", "space_group": "P-43m", "share_of_atoms": 0.114, "formation_energy_eV_per_atom": -0.722, "structure_is_from": "the Materials Project"}], "energy_above_that_mixture_meV_per_atom": 51}, "notes_on_the_results": {"notes": ["Through its 4 S, Cu1 shares a face with 1 Cr, and corners with 2 Cu (Cu–S–Cu 97°), 7 Cr and 2 Ta. Through its 4 S, Cu2 shares a face with 1 Cr, and corners with 2 Cu (Cu–S–Cu 96°), 8 Cr and 1 Ta. Through its 6 S, Cr1 shares edges with 2 Cr and 4 Ta, and corners with 3 Cu. Through their 6 S, Cr2 and Cr3 each share a face with 1 Cu, edges with 6 Cr, and corners with 6 Cu. Through its 6 S, Ta shares edges with 4 Cr and 2 Ta, and corners with 3 Cu.", "The crystal lies 82 meV per atom above another structure of this formula, one from the Materials Project in space group Pmna. That structure has a formation energy of −0.972 eV per atom and 17.5 Å³ per atom, and is listed with 28 atoms in its primitive cell. On its own mesh of k-points, that structure's gap is 0.2 eV in r²SCAN (a full calculation may find another magnetic order, and a gap that differs by about 1 eV).", "The magnetic order is undecided, since the lowest states are too close to rank with confidence.", "Against the structure on which the magnetic orders were first compared, the lowest one's relaxation strains the crystal by up to 1.2% and shifts atoms by up to 0.07 Å."]}, "run_times": {"relaxation_and_ground_state": ["The learned potential PET-OMat, first guess at the structure, which DFT may not use (14 atoms): 7 s on 4 vCPUs (AMD EPYC).", "r²SCAN single point, 2 runs (14 atoms): 16 s (120 k-points, light settings) and 23 s (40 k-points, spin-polarised) on 4 vCPUs (AMD EPYC).", "r²SCAN single point, 32 runs (spin-polarised): from 10 s (14 atoms, 120 k-points, light settings) to 85 s (28 atoms, 176 k-points) on 16 vCPUs, summing to 16 min.", "r²SCAN relaxation, 3 runs (spin-polarised): from 56 s (14 atoms, 168 k-points, 7 steps) to 1.8 min (28 atoms, 84 k-points, 6 steps) on 16 vCPUs, summing to 4.0 min.", "r²SCAN single point with band energies (28 atoms, 176 k-points, bands at 164 k-points, spin-polarised): 3.6 min on 16 vCPUs (AMD EPYC).", "r²SCAN single point with density of states (28 atoms, 42 k-points, 336-point k-mesh for the density of states, spin-polarised): 3.6 min on 16 vCPUs (AMD EPYC).", "r²SCAN+SOC single point with density of states (28 atoms, 42 k-points, 336-point k-mesh for the density of states): 4.7 min on 16 vCPUs (AMD EPYC).", "Together these used 8.5 vCPU-hours."]}}